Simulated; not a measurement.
{"formula": "NdCuSi", "space_group": "P6_3/mmc", "property": "surface energy and work function", "of": {"face": "(1 0 -1 2)", "termination": "CuSi, with 2 Nd at 0.45 Å beneath it as cut"}, "method": {"name": "r²SCAN on a slab", "program": "our DFT code", "known_error": "In our r²SCAN tests, work functions were 0.2 eV too low on average and up to 0.7 (37 faces of 16 crystals), and five elements' mean surface energies within 21% of measurement; compounds' are untested."}, "notes": ["The surface stress is rough: in our test on one face of a metal, it went from 0.8 to 1.9 N/m with the mesh and the thickness.", "The cut breaks 13.3 Nd–Cu (3.15 Å), 13.3 Nd–Si (3.15 Å) and 4.4 Cu–Si (2.40 Å) bonds per nm², for the two new faces together.", "The slab is bare and stoichiometric. A learned potential (PET-OMat) chose its cut and starting positions, from which r²SCAN relaxed it. A reconstruction may have been missed, and no other thickness was tried.", "The remaining notes are on the crystal's structure and ground state.", "Nd is calculated as trivalent, with its 4f electrons held in the core, so their moment and levels are left out. Its PAW file is pslibrary's, regenerated with an added f projector that was set by agreement with VASP."], "caution": "The crystal's structure or ground state is in some doubt; see the notes after the results.", "structure": {"cell": {"a": 4.162, "c": 8.121}, "sites": [["Nd", "2a", 0, 0, 0], ["Cu", "2c", "1/3", "2/3", 0.25], ["Si", "2d", "1/3", "2/3", 0.75]], "relaxed_in": "r²SCAN", "starting_structure": "a measured one from the Crystallography Open Database", "slab": {"atoms": 30, "thickness_A": 13.5, "surface_cell": {"a": 4.16, "b": 10.86, "gamma": 90.0}}}, "values": {"surface_energy_J_per_m2": 1.22, "work_function_eV": 3.55, "tensile_surface_stress_averaged_over_directions_N_per_m": 0.7, "outer_atoms_move_out_from_slab_middle_A": {"Cu": -0.21, "Si": -0.22}}, "ground_state": {"method": "r²SCAN", "program": "our DFT code", "energy_above_hull_meV_per_atom": 0, "magnetic_order_without_4f_moments": "none"}, "notes_on_the_results": {"notes": ["The remaining notes are on the crystal's structure and ground state.", "Learned potentials relaxed some other structures of this formula and put them higher, and DFT didn't calculate them, so one may still be lower."]}, "run_times": {"this_property": ["The learned potential PET-OMat, first guess at the structure, which DFT may not use (6 atoms): 10 s on 4 vCPUs (AMD EPYC).", "The learned potential PET-OMat, screening and relaxations of candidate slabs, 3 runs (at most 112 atoms): from 55 s (1 face) to 3.5 min (13 faces) on 16 vCPUs (AMD EPYC), summing to 5.3 min.", "Our DFT code, r²SCAN relaxation in a fixed cell, 5 runs (cell with vacuum): from 19 s (12 atoms, 81 k-points, 6 steps) to 52 s (24 atoms, 45 k-points, 7 steps) on 16 vCPUs, summing to 3.2 min.", "Our DFT code, r²SCAN single point, 5 runs: from 25 s (12 atoms, 832 k-points) to 70 s (24 atoms, 91 k-points, cell with vacuum) on 16 vCPUs (AMD EPYC), summing to 3.4 min.", "Our DFT code, r²SCAN single point, 4 runs: from 11 s (6 atoms, 1,352 k-points) to 61 s (6 atoms, 1,625 k-points) on 4 vCPUs (AMD EPYC), summing to 2.4 min.", "Together these used 3.4 vCPU-hours.", "These runs were for 5 cuts of its faces together."]}}